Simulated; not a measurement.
{"formula": "InGa2Te3", "space_group": "C2/m", "property": "point defect", "of": {"defect": "N on Te's site", "site": ["Te", "4i", 0.1509, 0, 0.0534]}, "method": {"name": "r²SCAN+rVV10 supercell at one k-point, searched from several starting structures in PBEsol, corrected for its size, and set against HSE06's band edges", "program": "VASP 6.6.1, with our DFT code for the band edges and the permittivity, and pydefect 0.10.1 for the correction", "known_error": "Twenty-four acceptors' levels were 0.26 eV from measured ones on average, and mostly too deep; formation energies were 0.5 eV off for Schottky and Frenkel pairs, nearly all in halides, and a like calculation of neutral oxygen vacancies was 0.8 eV off."}, "notes": ["Charges from +1 to −1 were calculated, in a supercell of 48 atoms whose images lie 10.9 Å apart. There, at one mean-value k-point, away from Γ, VASP relaxed 13 defect structures with PBEsol, and then, with r²SCAN+rVV10, the best at each charge that the defect held. A relaxation stops, often at its first step in the second functional, once it is predicted to gain under 4 meV more in the first or 8 meV in the second, and that gain is counted. One that runs out of steps may have up to 50 meV left. The size correction (after Kumagai and Oba) uses a static permittivity of 8.2 to 12.7 by axis. Of three sites it is on the one that is lowest at a charge of −1, by 0.19 and 0.38 eV in PBEsol. Its other charges were started only there, and on another site its levels may differ.", "N₂ is taken as no richer than at 1000 K and 1 bar, and all else is at 0 K.", "The remaining notes are on the crystal's structure and ground state.", "The gap in r²SCAN+rVV10 is typically 20 to 30% too narrow, by our tests."], "values": {"host_band_gap_eV": 1.61, "stable_charges": [1, 0, -1], "transition_levels": [{"charges": "+1/0", "above_valence_band_eV": 0.01, "below_conduction_band_eV": 1.61}, {"charges": "0/-1", "above_valence_band_eV": 0.23, "below_conduction_band_eV": 1.39}], "formation_energy_with_fermi_level_at_valence_band_top_eV": {"+1": 2.67, "0": 2.68, "-1": 2.91}, "formation_energy_with_fermi_level_in_mid_gap_eV": 2.1, "growth_for_these_energies": {"favours_the_defect": "most", "chemical_potentials_from_elements_at_0_K_eV": {"N": -1.03, "Te": -0.44}, "in_equilibrium_with": ["the phases into which the crystal would decompose, in its place", "solid GaTe from the Materials Project", "solid GaN from the Materials Project"]}, "unpaired_electrons": {"+1": 0, "0": 1, "-1": 0}, "capture_of_a_carrier": {"charge_before": 0, "captures": "electron", "zero_phonon_line_eV": 1.39, "relaxation_energy_eV": 0.23, "mean_phonon_energy_meV": 26, "huang_rhys_factor": 8.7, "classical_barrier_to_nonradiative_capture_eV": 1.47, "emission_peak_if_radiative_eV": 1.16, "emission_width_at_300_K_eV": 0.27}}, "structure": {"cell": {"a": 17.896, "b": 4.152, "c": 10.808, "beta": 105.94}, "sites": [["In", "4i", 0.1398, 0, 0.4216], ["Ga", "4i", 0.243, 0, 0.2928], ["Ga", "4i", 0.4387, 0, 0.9159], ["Te", "4i", 0.1509, 0, 0.0534], ["Te", "4i", 0.1604, 0, 0.6903], ["Te", "4i", 0.4665, 0, 0.6842]], "relaxed_in": "r²SCAN+rVV10", "starting_structure": "a calculated one, made by putting other elements into a structure from the Materials Project or the Crystallography Open Database and relaxing it with the learned potential PET-OMat"}, "ground_state": {"method": "r²SCAN+rVV10", "program": "our DFT code", "energy_above_hull_meV_per_atom": 18, "magnetic_order": "none"}, "notes_on_the_results": {"notes": ["Aligned by the mean electrostatic potential, HSE06's valence-band top lies 0.16 eV below r²SCAN+rVV10's, and its conduction-band bottom 0.22 eV above r²SCAN+rVV10's, whose gap is 1.23 eV with the supercell's settings. These values leave out spin–orbit coupling, which narrows the ground state's gap by 0.06 eV. Unless it is said below, a deep level stays put while those edges move, so its depth changes by that edge's shift.", "At a charge of −1, it has 3 Ga at 1.93 Å, where Te had 3 Ga at 2.66 to 2.70 Å, and lies 0.8 Å off the site. At a charge of 0, with one unpaired electron and 77% of the atoms' spin on one In, five Te, one N and one Ga, it has 3 Ga at 1.90 to 1.94 Å, where Te had 3 Ga at 2.66 to 2.70 Å, and lies 0.9 Å off the site. At a charge of +1, it has 3 Ga at 1.88 to 2.07 Å, where Te had 3 Ga at 2.66 to 2.70 Å, and lies 1.7 Å off the site, and one In atom has moved 0.7 Å off its site.", "These energies put the crystal 18 meV per atom above its competing phases of other formulas, which is within the functional's error, so it is taken as level with them, which narrows the chemical potentials' range or fixes them.", "At a charge of 0 the defect can capture an electron from the conduction-band bottom, which frees 1.39 eV. The atoms then move, by 3.0 amu^½ Å in mass-weighted distance, and give 0.23 eV to phonons, so the emission peaks at 1.16 eV. Of that relaxation, 0.04 eV is the correction for the cell's size, mostly for the ions' polarisation beyond it. The motion and its forces are only those within the cell. By the forces that set off that motion, the phonons' mean energy is 26 meV, and so the Huang–Rhys factor is 8.7. That makes the band 0.18 eV wide at half its height in the cold, and 0.27 eV at 300 K. The two states' parabolas cross 1.5 eV up, which is the classical barrier to capture without light. Any error in HSE06's gap passes into these energies. Stiff modes rule the phonons' mean energy, so the Huang–Rhys factor is a lower bound. In our tests in GaN, this method's emission peaks were 0.15 to 0.9 eV too low.", "The level (+1/0) lies inside r²SCAN's own valence band, and would leave the gap if it moved with that edge to HSE06's. The level (+1/0) lies so near the valence-band top that the charge +1 may not be stable. The charge 0 is stable by only 0.11 eV, which is within this method's error, so it may not be stable at all. Only the nearest neighbours are listed, so longer bonds may be left out."]}, "run_times": {"this_property": ["Our DFT code, r²SCAN single point, 2 runs (12 atoms): 10 s (24 k-points) and 35 s (120 k-points) on 4 vCPUs (Intel Xeon).", "Our DFT code, r²SCAN single point with band energies, 4 runs (12 atoms, 24 k-points): from 15 s (bands at 12 k-points) to 30 s (bands at 41 k-points) on 4 vCPUs (Intel Xeon), summing to 86 s.", "Our DFT code, HSE06 single point with band energies (12 atoms, 60 k-points, bands at 6 k-points): 4.6 min on 32 vCPUs (Intel Xeon).", "Our DFT code, r²SCAN single point with band energies (12 atoms, 60 k-points, bands at 4 k-points): 15 s on 4 vCPUs (Intel Xeon 6975P-C).", "Our DFT code, r²SCAN DFPT Γ-point phonons, permittivity and Born charges with their ground state (12 atoms, 60 k-points, further k-points of its own for the field's response): 2.4 min on 16 vCPUs (AMD EPYC).", "pydefect, finite-size charge corrections, 14 runs: 2 s each on 4 vCPUs (Intel Xeon), summing to 28 s.", "Its runs, timed or not, include those on the perfect crystal, and any on an element, but not those behind its hull of competing phases."]}}